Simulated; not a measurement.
{"formula": "Sc3IrGaAl2Ge2", "space_group": "Amm2", "property": "relaxed structure and formation energy", "method": {"name": "r²SCAN", "program": "dft", "known_error": "On alloys and other crystals with few anions or none in our tests, it missed measured formation enthalpies by 0.05 eV per atom and volumes by 1.5% on average. Its competing phases and elements may have used any of our builds. Put on one zero, their energies agreed within 0.13 meV per atom in nine of ten, but about one magnetic run in fifty ended in another state."}, "notes": ["A learned potential took the relaxation's first steps, and DFT finished it. No distortion of lower symmetry was looked for, except any that an order of spins or orbitals brings, so the crystal may be unstable against one.", "The values with spin–orbit coupling rest on a further run, with no atom moved. All the others leave it out.", "The hull is built from a list of measured and predicted phases of these elements, in the same method. Most of those were relaxed by a learned potential and then loosely by DFT, which in a few left the potential's cell as it was.", "In our tests the cohesive energies of 22 transition metals missed by 0.4 eV per atom on average, and a compound carries its elements' errors in proportion.", "The states at the Fermi level are averaged over about 0.1 eV.", "A label such as Sc1 counts that element's sites, in the structure's order.", "Our list of phases has no other structure of this formula, so none was compared."], "values": {"formation_energy_eV_per_atom": -0.927, "energy_above_hull_meV_per_atom": 0, "cohesive_energy_eV_per_atom": 5.04, "band_gap_eV": 0.0, "states_at_fermi_level_per_eV_per_atom": 0.27, "unenhanced_sommerfeld_coefficient_mJ_per_K2_per_mol_of_atoms": 0.63, "density_g_per_cm3": 6.33, "volume_Å3_per_atom": 17.37, "magnetic_order": "none", "formation_energy_with_spin_orbit_eV_per_atom": -0.924, "band_gap_with_spin_orbit_eV": 0.0, "states_at_fermi_level_with_spin_orbit_per_eV_per_atom": 0.27, "dimensions_of_bonding": 3, "is_polar": true, "nearest_neighbours_Å": {"Ir–Al": 2.55, "Al–Ge": 2.6, "Ga–Ge": 2.6, "Sc–Ir": 2.73}, "neighbours": {"Sc1": "1 Ir at 2.73 Å, 4 Ge at 2.86 Å, 2 Ga at 3.08 Å, 4 Al at 3.14 Å and 4 Sc (2 at 3.46 and 2 at 3.47 Å)", "Sc2": "1 Ir at 2.77 Å, 4 Ge (2 at 2.85 and 2 at 2.86 Å), 4 Al (2 at 3.10 and 2 at 3.15 Å), 2 Ga at 3.13 Å and 4 Sc (1 at 3.46, 1 at 3.47 and 2 at 3.49 Å)", "Ir": "4 Al at 2.55 Å, 2 Ga at 2.62 Å and 3 Sc (1 at 2.73 and 2 at 2.77 Å)", "Ga": "2 Ge at 2.60 Å, 2 Ir at 2.62 Å, 2 Al at 2.75 Å and 6 Sc (2 at 3.08 and 4 at 3.13 Å)", "Al": "2 Ir at 2.55 Å, 2 Ge at 2.60 and 2.61 Å, 1 Al at 2.70 Å, 1 Ga at 2.75 Å and 6 Sc (2 at 3.10, 2 at 3.14 and 2 at 3.15 Å)", "Ge": "2 Al at 2.60 and 2.61 Å, 1 Ga at 2.60 Å and 6 Sc (2 at 2.85 and 4 at 2.86 Å)"}, "shortest_distances_of_other_pairs_Å": {"Ge–Ge": 3.84}, "lowest_mixture_of_other_formulas": [{"formula": "Sc3IrAl3Ge2", "space_group": "P-62m", "share_of_atoms": 0.667, "formation_energy_eV_per_atom": -0.959, "structure_is_from": "OQMD"}, {"formula": "Sc3IrGa3Ge2", "space_group": "P-62m", "share_of_atoms": 0.333, "formation_energy_eV_per_atom": -0.851, "structure_is_from": "Alexandria"}], "energy_above_that_mixture_meV_per_atom": -4}, "structure": {"cell": {"a": 4.07, "b": 11.498, "c": 6.682}, "sites": [["Sc", "2a", 0, 0, 0], ["Sc", "4d", 0, 0.2062, 0.3778], ["Ir", "2a", 0, 0, 0.5916], ["Ga", "2b", 0.5, 0, 0.3452], ["Al", "4e", 0.5, 0.1172, 0.7041], ["Ge", "4e", 0.5, 0.1681, 0.0842]], "relaxed_in": "r²SCAN", "before_relaxation": {"source": "a calculated one from the Open Quantum Materials Database", "space_group": "Amm2", "cell": {"a": 4.079, "b": 11.57, "c": 6.727}, "sites": [["Sc", "2a", 0, 0, 0], ["Sc", "4d", 0, 0.2063, 0.3792], ["Ir", "2a", 0, 0, 0.5916], ["Ga", "2b", 0.5, 0, 0.3454], ["Al", "4e", 0.5, 0.1181, 0.7055], ["Ge", "4e", 0.5, 0.1677, 0.085]]}}, "notes_on_the_results": {"notes": ["The formation energy is relative to hcp Sc (ferromagnetic in r²SCAN, unlike the real metal; the moments lower that metal by about 40 meV per Sc atom), fcc Ir, α-Ga, fcc Al and diamond Ge.", "No lower state came from starting with parallel spins."]}, "run_times": {"relaxation_and_ground_state": ["The learned potential PET-MAD, first guess at the structure, which DFT may not use (9 atoms): 9 s on 4 vCPUs (AMD EPYC).", "r²SCAN single point, 5 runs (9 atoms): from 11 s (224 k-points, light settings) to 29 s (540 k-points) on 4 vCPUs (AMD EPYC), summing to 1.7 min.", "r²SCAN relaxation (9 atoms, 240 k-points, 6 steps): 13 s on 16 vCPUs (AMD EPYC).", "r²SCAN single point with band energies (9 atoms, 288 k-points, bands at 246 k-points): 14 s on 16 vCPUs (AMD EPYC).", "r²SCAN single point with density of states (9 atoms, 147 k-points, 1,176-point k-mesh for the density of states): 11 s on 16 vCPUs (AMD EPYC).", "r²SCAN+SOC single point with density of states (9 atoms, 147 k-points, 1,176-point k-mesh for the density of states): 32 s on 16 vCPUs (AMD EPYC).", "Together these used 26 vCPU-minutes."]}}